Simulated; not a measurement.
{"material": "Ti₂Ga₃ on 3C-SiC(001)", "family": "contacts to silicon carbide", "design": {"semiconductor": "3C-SiC", "face": "(001)", "contact": "Ti2Ga3"}, "name": "Ti₂Ga₃ on 3C-SiC(001)", "semiconductor": "3C-SiC", "semiconductor_face": "(001)", "contact": "Ti2Ga3", "contact_structure": "relaxed from COD 1522704", "contact_space_group": "P4/m", "spin": "none, so any magnetic order is left out", "terminating_element": null, "segregated_element": null, "method": "Periodic cells of alternating semiconductor and contact, each with two interfaces and its own orientation of the contact, which takes the strain. The learned potential PET-MAD chose each cell's endings and arrangement. Our DFT code then relaxed all but the semiconductor's middle in r²SCAN (PAW, 480 eV). A barrier joins r²SCAN's Fermi level to the bulk's HSE06 band edges through the electrostatic potential in that middle, with spin–orbit coupling in the valence edge. It and the interface energy are means of the cell's two interfaces. The interface energy is against the bulk semiconductor and the strained contact, whose strain energy is the learned potential's, at the chemical potentials given, which are in the middle of any range that is left free, and against the pure element for any added atoms. That with no reservoir has each cell at the potentials that favour it least, of those that the two crystals allow. A relaxation has settled once its forces are under 0.12 eV/Å and the next step promises under 0.03 eV, or once they are under 0.35 eV/Å and two steps have gained under 0.03 eV.", "check_against_measurements": {"summary": "This method failed its comparison with measurements on such contacts. Against 8 published barriers of cleanly laid or reacted contacts on bare 6H-SiC, it was 0.39 eV off (root mean square), and 0.18 eV too high on average. Seven more, on oxygen-covered 3C-SiC, were 0.71 eV too low. Over all 15, the difference between two contacts was 0.51 eV off, which is worse than the 0.41 eV of predicting none, and had the right sign in only 12 of 23 pairs that differ by 0.2 eV or more. Most compounds, and interface energies, are unchecked. The calculated gaps are 0.11 to 0.14 eV under the measured ones in Hara's thesis (Kyoto University). So these values are this method's, and aren't known to be a real contact's.", "properties": {}}, "notes": ["with one cell, the barrier is that of the arrangement found, and another search could give a different one", "every interface is clean and at 0 K; the search lets the outer 3 to 4 Å of each crystal mix, which for a reactive metal can take up most or all of the contact, as that may be only 11 Å thick", "the search is short and can miss the lowest arrangement, and the barriers have no image lowering or band bending", "the k-mesh is shifted to leave out the zone's centre, so states at a band's very edge aren't sampled; a negative barrier means that the Fermi level lies in the band, and its size is rough", "VASP supplied the band edges' small steps from the k-mesh to the true extrema, and the spin–orbit shift"], "electron_barrier_eV": 0.6, "hole_barrier_eV": 1.62, "hse06_band_gap_eV": 2.22, "interface_energy_J_per_m2": 1.62, "interface_energy_with_no_reservoir_J_per_m2": 2.47, "values_are": "means over the cells", "cells_without_a_result": 0, "barrier_standard_error_eV": 0.27, "barrier_standard_error_is": "from the 0.27 eV by which such a contact's cells usually scatter", "chemical_potentials_against_the_elements_eV": {"Si": -0.36, "C": -0.36, "Ti": -0.64, "Ga": -0.43}, "cells": [{"contact_face": "(001)", "contact_strains_percent": [-1.3, -1.3], "area_angstrom2": 37.9, "formula": "C43Ga17Si40Ti16", "electron_barrier_eV": 0.6, "hole_barrier_eV": 1.62, "interface_energy_J_per_m2": 1.62, "rough_electron_barriers_at_the_semiconductors_upper_and_lower_faces_from_the_field_in_its_middle_eV": [0.41, 0.79], "k_mesh": [4, 4, 1], "largest_force_eV_per_angstrom": 0.076, "relaxation_settled": true, "thickest_mixed_layer_angstrom": 0.4, "contact_atoms": 33, "contact_atoms_over_3.6_angstrom_from_the_semiconductors": 16, "structure_from_the_learned_potential": {"lattice_angstrom": [[6.157, 0.0, 0.0], [0.0, 6.157, 0.0], [0.831, 1.024, 36.638]], "species": ["Ga", "Ga", "Ga", "Ga", "Ga", "C", "Ti", "Ti", "Ti", "Ti", "C", "C", "Si", "Si", "Si", "Si", "C", "C", "C", "C", "Si", "Si", "Si", "Si", "C", "C", "C", "C", "Si", "Si", "Si", "Si", "C", "C", "C", "C", "Si", "Si", "Si", "Si", "C", "C", "C", "C", "Si", "Si", "Si", "Si", "C", "C", "C", "C", "Si", "Si", "Si", "Si", "C", "C", "C", "C", "Si", "Si", "Si", "Si", "C", "C", "C", "C", "Si", "Si", "Si", "Si", "C", "C", "C", "C", "Si", "Si", "Si", "Si", "C", "C", "C", "C", "Si", "Si", "Si", "Si", "C", "C", "C", "C", "Ti", "Ti", "Ti", "Ti", "Ga", "Ga", "Ga", "Ga", "Ga", "Ti", "Ti", "Ti", "Ti", "Ga", "Ga", "Ga", "Ga", "Ga", "Ga", "Ti", "Ti", "Ti", "Ti", "Ga"], "cartesian_positions_angstrom": [[2.287, 2.753, -14.968], [5.947, 3.951, -14.907], [3.49, 5.322, -14.845], [1.092, 0.33, -14.787], [4.772, 1.596, -14.757], [2.274, 2.706, -12.907], [1.423, 4.595, -12.878], [4.176, 3.732, -12.8], [0.369, 1.93, -12.611], [3.135, 0.882, -12.565], [6.093, 4.397, -11.51], [3.026, 4.923, -11.458], [4.74, 1.586, -10.438], [4.591, 4.673, -10.362], [1.471, 1.485, -10.341], [1.518, 4.616, -10.327], [4.606, 3.106, -9.278], [4.641, 0.041, -9.275], [1.56, 3.063, -9.26], [1.506, 6.136, -9.221], [6.152, 3.082, -8.185], [3.083, 0.011, -8.184], [3.09, 3.071, -8.177], [6.144, 0.011, -8.148], [3.086, 4.621, -7.091], [3.079, 1.54, -7.082], [6.153, 4.616, -7.078], [6.151, 1.552, -7.075], [1.543, 4.62, -5.997], [4.617, 4.617, -5.99], [1.539, 1.544, -5.992], [4.615, 1.542, -5.987], [1.539, 0.002, -4.902], [1.541, 3.082, -4.901], [4.618, 0.001, -4.899], [4.616, 3.079, -4.897], [3.079, 3.079, -3.81], [3.079, 0.0, -3.81], [6.157, 3.079, -3.81], [6.157, 0.0, -3.81], [3.079, 4.618, -2.721], [3.079, 1.539, -2.721], [6.157, 4.618, -2.721], [6.157, 1.539, -2.721], [4.618, 1.539, -1.633], [4.618, 4.618, -1.633], [1.539, 1.539, -1.633], [1.539, 4.618, -1.633], [4.618, 3.079, -0.544], [4.618, 0.0, -0.544], [1.539, 3.079, -0.544], [1.539, 0.0, -0.544], [0.0, 0.0, 0.544], [0.0, 3.079, 0.544], [3.079, 0.0, 0.544], [3.079, 3.079, 0.544], [0.0, 1.539, 1.633], [0.0, 4.618, 1.633], [3.079, 1.539, 1.633], [3.079, 4.618, 1.633], [1.539, 4.618, 2.721], [1.539, 1.539, 2.721], [4.618, 4.618, 2.721], [4.618, 1.539, 2.721], [1.539, 0.0, 3.81], [1.539, 3.079, 3.81], [4.618, 0.0, 3.81], [4.618, 3.079, 3.81], [3.082, 3.075, 4.9], [3.082, -0.003, 4.901], [6.154, 3.076, 4.9], [6.154, -0.002, 4.902], [3.085, 4.613, 5.989], [3.086, 1.536, 5.99], [6.151, 1.538, 5.99], [6.15, 4.614, 5.989], [1.539, 4.612, 7.07], [1.541, 1.539, 7.072], [4.618, 4.608, 7.092], [4.618, 1.54, 7.093], [1.539, -0.004, 8.136], [1.54, 3.076, 8.141], [4.621, 6.152, 8.191], [4.614, 3.074, 8.204], [3.071, -0.0, 9.26], [0.013, 6.141, 9.27], [0.021, 3.066, 9.277], [3.055, 3.089, 9.291], [2.956, 1.544, 10.39], [0.107, 4.605, 10.396], [0.098, 1.514, 10.414], [2.992, 4.632, 10.424], [1.579, 6.129, 11.366], [1.483, 3.062, 11.484], [4.581, 1.562, 11.586], [4.66, 4.591, 11.657], [0.702, 5.014, 13.683], [1.911, 1.361, 13.697], [5.617, 2.741, 13.727], [4.238, 0.079, 13.757], [3.09, 3.739, 13.778], [3.879, 1.913, 15.757], [4.977, 4.568, 15.752], [1.263, 3.067, 15.779], [2.361, 5.68, 15.795], [0.05, 0.733, 15.709], [5.569, 2.658, 17.762], [4.275, 0.102, 17.771], [3.123, 3.806, 17.777], [1.968, 1.359, 17.774], [0.661, 4.967, 17.774], [3.881, 1.946, 19.776], [4.984, 4.561, 19.778], [1.247, 3.034, 19.771], [2.357, 5.688, 19.785], [0.036, 0.735, 19.786]]}, "structure_relaxed_in_r2scan": {"lattice_angstrom": [[6.157, 0.0, 0.0], [0.0, 6.157, 0.0], [0.834, 0.985, 36.67]], "species": ["Ga", "Ga", "Ga", "Ga", "Ga", "C", "Ti", "Ti", "Ti", "Ti", "C", "C", "Si", "Si", "Si", "Si", "C", "C", "C", "C", "Si", "Si", "Si", "Si", "C", "C", "C", "C", "Si", "Si", "Si", "Si", "C", "C", "C", "C", "Si", "Si", "Si", "Si", "C", "C", "C", "C", "Si", "Si", "Si", "Si", "C", "C", "C", "C", "Si", "Si", "Si", "Si", "C", "C", "C", "C", "Si", "Si", "Si", "Si", "C", "C", "C", "C", "Si", "Si", "Si", "Si", "C", "C", "C", "C", "Si", "Si", "Si", "Si", "C", "C", "C", "C", "Si", "Si", "Si", "Si", "C", "C", "C", "C", "Ti", "Ti", "Ti", "Ti", "Ga", "Ga", "Ga", "Ga", "Ga", "Ti", "Ti", "Ti", "Ti", "Ga", "Ga", "Ga", "Ga", "Ga", "Ga", "Ti", "Ti", "Ti", "Ti", "Ga"], "cartesian_positions_angstrom": [[2.311, 2.799, -15.006], [5.982, 3.936, -14.914], [3.482, 5.338, -14.871], [1.101, 0.359, -14.798], [4.775, 1.611, -14.758], [2.305, 2.741, -12.935], [1.417, 4.625, -12.871], [4.166, 3.774, -12.83], [0.391, 1.941, -12.629], [3.151, 0.924, -12.566], [6.09, 4.407, -11.523], [3.018, 4.936, -11.473], [4.616, 1.56, -10.429], [4.593, 4.667, -10.368], [1.577, 1.489, -10.366], [1.498, 4.615, -10.326], [4.599, 3.101, -9.289], [4.637, 0.023, -9.266], [1.561, 3.062, -9.273], [1.512, 6.139, -9.235], [6.151, 3.082, -8.196], [3.08, -0.006, -8.179], [3.085, 3.076, -8.174], [6.148, 0.008, -8.154], [3.084, 4.615, -7.08], [3.079, 1.535, -7.087], [6.155, 4.613, -7.08], [6.15, 1.552, -7.084], [1.54, 4.618, -5.994], [4.618, 4.615, -5.989], [1.537, 1.544, -5.996], [4.615, 1.541, -5.991], [1.539, 0.003, -4.902], [1.541, 3.08, -4.9], [4.62, -0.0, -4.899], [4.617, 3.077, -4.896], [3.079, 3.079, -3.81], [3.079, 0.0, -3.81], [6.157, 3.079, -3.81], [6.157, 0.0, -3.81], [3.079, 4.618, -2.721], [3.079, 1.539, -2.721], [6.157, 4.618, -2.721], [6.157, 1.539, -2.721], [4.618, 1.539, -1.633], [4.618, 4.618, -1.633], [1.539, 1.539, -1.633], [1.539, 4.618, -1.633], [4.618, 3.079, -0.544], [4.618, 0.0, -0.544], [1.539, 3.079, -0.544], [1.539, 0.0, -0.544], [0.0, 0.0, 0.544], [0.0, 3.079, 0.544], [3.079, 0.0, 0.544], [3.079, 3.079, 0.544], [0.0, 1.539, 1.633], [0.0, 4.618, 1.633], [3.079, 1.539, 1.633], [3.079, 4.618, 1.633], [1.539, 4.618, 2.721], [1.539, 1.539, 2.721], [4.618, 4.618, 2.721], [4.618, 1.539, 2.721], [1.539, 0.0, 3.81], [1.539, 3.079, 3.81], [4.618, 0.0, 3.81], [4.618, 3.079, 3.81], [3.082, 3.077, 4.9], [3.083, -0.001, 4.9], [6.153, 3.078, 4.9], [6.153, 0.001, 4.9], [3.084, 4.616, 5.993], [3.085, 1.538, 5.995], [6.15, 1.54, 5.996], [6.15, 4.617, 5.992], [1.537, 4.617, 7.069], [1.54, 1.541, 7.072], [4.617, 4.616, 7.091], [4.617, 1.544, 7.095], [1.535, -0.001, 8.143], [1.538, 3.081, 8.148], [4.615, 6.157, 8.197], [4.615, 3.081, 8.204], [3.066, 0.005, 9.27], [0.005, 6.15, 9.275], [0.014, 3.067, 9.281], [3.062, 3.1, 9.288], [2.94, 1.558, 10.399], [0.128, 4.606, 10.402], [0.088, 1.521, 10.424], [2.995, 4.639, 10.425], [1.546, 6.147, 11.373], [1.519, 3.067, 11.482], [4.546, 1.586, 11.633], [4.688, 4.576, 11.687], [0.742, 5.002, 13.698], [1.933, 1.343, 13.707], [5.65, 2.736, 13.749], [4.234, 0.057, 13.767], [3.122, 3.71, 13.795], [3.917, 1.872, 15.788], [5.009, 4.562, 15.78], [1.287, 3.035, 15.808], [2.363, 5.673, 15.854], [0.073, 0.718, 15.755], [5.58, 2.64, 17.779], [4.297, 0.07, 17.792], [3.144, 3.79, 17.79], [1.989, 1.353, 17.793], [0.684, 4.939, 17.792], [3.909, 1.906, 19.769], [5.024, 4.55, 19.782], [1.246, 3.006, 19.781], [2.364, 5.69, 19.78], [0.052, 0.709, 19.796]]}}], "notes_on_the_results": {"notes": ["the search could add or remove atoms at the chemical potentials given, as if from a reservoir, and the interface energy includes what that gained; had the two crystals been their only source, with pure elements left over, the same cells would give 2.47 J/m², or less if those elements reacted in turn"]}, "run_times": ["structure search with the learned potential PET-MAD (116 atoms): 573 s on 16 vCPUs (Intel Xeon).", "r²SCAN relaxation in our DFT code (116 atoms): 143 s on 16 vCPUs (Intel Xeon).", "r²SCAN single point in our DFT code (116 atoms): 222 s on 16 vCPUs (AMD EPYC)."]}